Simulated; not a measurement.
{"material": "amorphous Si₇₀Al₁₃Zr₉Y₈ oxynitride with 38% N", "family": "silicate glasses and oxynitrides", "design": {"base": "Si", "second": "Y", "second_percent": 8, "third": "Al", "third_percent": 13, "fourth": "Zr", "fourth_percent": 9, "nitrogen": 38}, "nominal_atomic_percent": {"Al": 5.01, "N": 23.34, "O": 38.08, "Si": 27.0, "Y": 3.09, "Zr": 3.47}, "method": "The learned potential PET-MAD-S 1.6 cooled 6 melts of about 100 atoms (starting temperature 3800 to 4400 K) at 84 to 96 K/ps, with its pressure corrected to DFT's, to 45% of their starting temperature, and then to 300 K in a few ps. r²SCAN+rVV10 then relaxed each glass's atoms and volume at 0 K. Springs kept the hot anions from pairing. So fast a quench leaves more disorder than a real glass has, and the composition may really crystallise or unmix. VASP then calculated the cells in r²SCAN+rVV10 at one k-point, without spin. A learned potential proposes how the ions follow a strain or a field, and directions in which it slides are pinned. That can leave one cell's modulus a fifth too high. The moduli are Voigt's averages, an upper bound. Neighbours are counted within 1.32 times the cation's usual distance to its three nearest anions, and their means are over the cations. The mean bond length averages each kind of bond's median. The formation energy is from the elements' crystals and molecules, with no correction. The electrons' responses are plain r²SCAN's. The spectrum is of independent electrons on a finer mesh, with the empty bands raised by HSE06's shift. Tauc's line is fitted where α is 30,000 to 200,000 per cm, and no gap is given where it ends well below the cells' lowest transitions. The index is at 633 nm, from ε∞ in a finite field, with that spectrum's dispersion.", "check_against_measurements": {"summary": "Against measurements on dense films and bulk glasses of oxides and oxynitrides, this method's mean error, and its root-mean-square error in a change, were: density 1% low and 5% (45 cases); Young's modulus 18% low and 21% (29 cases); index 1% high and 3% (34 cases); dielectric constant κ 3% low and 37% (76 cases); Tauc gap 13% low and 23% (31 cases, and 1 with no value). Over amorphous materials of all sorts, they were 1% high and 2% for 50 bond lengths, and 1% high and 13% for 53 coordination numbers. No formation energy or thermal conductivity was compared.", "properties": {"density": {"bar": "met", "least_change_taken_as_resolved": "12%"}, "Young's modulus": {"bar": "missed, with an error in a change of 21% (23% among films), against a bar of 11% and 64% for predicting no change", "least_change_taken_as_resolved": "26%"}, "refractive index": {"bar": "missed, with an error in a change of 4.1% among films, against a bar of 3.5% and 19% for predicting no change", "least_change_taken_as_resolved": "7%"}, "dielectric constant κ": {"bar": "missed, with an error in a change of 37% (45% among films), against a bar of 15% and 90% for predicting no change", "least_change_taken_as_resolved": "45%"}, "Tauc gap": {"bar": "missed, with an error in a change of 23%, against a bar of 9% and 39% for predicting no change", "least_change_taken_as_resolved": "26%"}, "mean bond length": {"bar": "missed, with an error in a change of 2.7% among films, against a bar of 2% and 22% for predicting no change", "least_change_taken_as_resolved": "4%"}, "mean coordination number": {"bar": "missed, with an error in a change of 13% (15% among films), against a bar of 10% and 69% for predicting no change", "least_change_taken_as_resolved": "17%"}}}, "density_g_per_cm3": {"mean": 3.297, "standard_error": 0.032, "cells": 6}, "youngs_modulus_gpa": {"mean": 135.579, "standard_error": 6.513, "cells": 6}, "refractive_index": {"mean": 1.854, "standard_error": 0.011, "cells": 4}, "static_dielectric_constant": {"mean": 9.279, "standard_error": 0.548, "cells": 4}, "tauc_gap_ev": {"mean": 4.326, "standard_error": 0.152, "cells": 4}, "mean_coordination": {"mean": 4.424, "standard_error": 0.02, "cells": 6}, "mean_bond_length_angstrom": {"mean": 1.84, "standard_error": 0.004, "cells": 6}, "formation_energy_ev_per_atom": {"mean": -2.33, "standard_error": 0.012, "cells": 6}, "neighbours": {"Al": {"N": {"number": 1.467, "median_distance_angstrom": 1.879}, "O": {"number": 2.867, "median_distance_angstrom": 1.81}}, "N": {"Al": {"number": 0.314, "median_distance_angstrom": 1.879}, "Si": {"number": 2.264, "median_distance_angstrom": 1.717}, "Y": {"number": 0.264, "median_distance_angstrom": 2.423}, "Zr": {"number": 0.321, "median_distance_angstrom": 2.202}}, "O": {"Al": {"number": 0.377, "median_distance_angstrom": 1.81}, "Si": {"number": 1.474, "median_distance_angstrom": 1.645}, "Y": {"number": 0.346, "median_distance_angstrom": 2.367}, "Zr": {"number": 0.342, "median_distance_angstrom": 2.172}}, "Si": {"N": {"number": 1.957, "median_distance_angstrom": 1.717}, "O": {"number": 2.074, "median_distance_angstrom": 1.645}}, "Y": {"N": {"number": 2.056, "median_distance_angstrom": 2.423}, "O": {"number": 4.389, "median_distance_angstrom": 2.367}}, "Zr": {"N": {"number": 2.143, "median_distance_angstrom": 2.202}, "O": {"number": 3.714, "median_distance_angstrom": 2.172}}}, "spectrum": {"note": "Near and below the gap it includes the defect states that so fast a quench leaves.", "photon_energy_ev": [3.3, 3.8, 4.3, 4.8, 5.3, 5.8, 6.3, 6.8, 7.3], "epsilon_2": [0.0, 0.029, 0.034, 0.101, 0.288, 0.675, 0.984, 1.398, 1.722]}, "notes_on_the_results": {"remarks": ["HSE06's highest filled and lowest empty levels at Γ, which may be a defect's, lie 4.08, 4.52, 3.62, 4.09 eV apart in the cells. It puts the six levels on each side of the gap 1.01 eV further apart, on average, than r²SCAN does.", "Tauc's line is fitted to the cells' mean r²SCAN spectrum of independent electrons, raised by that much, where α is 30,000 to 200,000 cm⁻¹. α first reaches 10,000 cm⁻¹ at 4.75 eV and 100,000 cm⁻¹ at 5.90 eV.", "The cells' own indices are 1.881, 1.838, 1.834, 1.863, and those cells' mean density is 3.323 g/cm³."]}, "run_times": ["melt and quench on the learned potential PET-MAD-S 1.6, 6 runs (96 to 104 atoms): 4,380 to 7,836 s each on 4 vCPUs (AMD EPYC).", "r²SCAN+rVV10 relaxation in VASP, 6 runs (96 to 104 atoms): 225 to 568 s each on 16 vCPUs (AMD EPYC, Intel Xeon).", "r²SCAN response to a field in VASP, 4 runs (96 to 101 atoms): 762 to 1,290 s each on 16 vCPUs (AMD EPYC, Intel Xeon).", "r²SCAN+rVV10 force constants in VASP, 4 runs (96 to 101 atoms): 482 to 624 s each on 16 vCPUs (AMD EPYC, Intel Xeon).", "r²SCAN+rVV10 elastic constants in VASP, 6 runs (96 to 104 atoms): 683 to 1,411 s each on 16 vCPUs (AMD EPYC, Intel Xeon).", "HSE06 levels in VASP, 4 runs (96 to 101 atoms): 118 to 177 s each on 16 vCPUs (AMD EPYC).", "r²SCAN optical spectrum in VASP, 4 runs (96 to 101 atoms): 327 to 617 s each on 16 vCPUs (AMD EPYC, Intel Xeon)."]}